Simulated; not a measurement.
{"material": "amorphous SiO₂/largely crystalline HfO₂ with an oxide layer of 50% Hg and 50% Yb", "family": "dipole layers between amorphous silica and largely crystalline hafnia", "design": {"dopant": "Yb", "codopant": "Hg", "share": 50}, "added_cations_1e14_per_cm2": {"Hg": 3.63, "Yb": 3.63}, "method": "Learned potentials made this structure. NEP89 quenched the two films, and PET-MAD relaxed them, and then, with every mass set to 25 u, melted the middle of the stack at 5000 K, held it at 3200 K for 4.5 ps, cooled it to 1400 K in 9 ps and then to 100 K, and relaxed it. r²SCAN in VASP at 420 eV (PAW, Γ point, dipole correction) then relaxed it for up to 12 steps, towards 0.12 eV/Å. Atoms tagged 0 stayed where the potentials put them, and those tagged 2 moved as one body. A threshold shift is the vacuum step of a blank, which is the same stack with a layer of HfO₂, less this stack's. The learned potential is poor for open 4f shells, so it melted Lu in place of Yb, and only the DFT relaxation tells the two apart. There Yb is trivalent, with its 4f electrons held in the core, so their levels are left out of the gap. Our DFT code has no PAW file of Eu, Gd or Yb with 4f in the core, so VASP calculated these cells. The undoped ones are our DFT code's.", "check_against_measurements": "This method missed its check: for six elements, differences between mean shifts were 0.32 V off, where 0.25 was allowed and predicting no change gives 0.44. That supports a large change's direction, and not its size. The other quantities are unchecked. No measured shift was compared for Hg. No measured shift was compared for Yb.", "limits": "There is no silicon channel, gate metal or fixed charge, and the layer was put at the interface by hand. The potentials have no explicit long-range electrostatics. PET-MAD's energies favour large dipoles more than r²SCAN's do, so it probably exaggerates differences between layers. The slab's free faces can set its gap. The melt's height is fixed by an assumed volume for each oxide, which the added thickness mostly repeats.", "note": "This is one small glass. Its step scatters from glass to glass by 0.6 to 1.2 V, depending on the layer, so only the mean of many is a prediction. A state's shares are of its weight inside VASP's PAW spheres, and another division would give other shares.", "zero_of_the_shifts": "The blank only adds HfO₂ to HfO₂, which should shift nothing, yet its vacuum step lies 0.26 ± 0.05 V from that of the stack with no layer, for an unknown cause. So the zero of these shifts is unsure by about that much, and those from the blank were mostly more negative than the measured ones.", "r2SCAN": {"vacuum_step_hafnia_less_silica_eV": -2.784, "slab_gap_eV": 1.589, "highest_filled_state_shares": {"O": 0.97, "Si": 0.03, "Hf": 0.0, "Hg": 0.0, "Yb": 0.0}, "lowest_empty_state_shares": {"O": 0.39, "Si": 0.0, "Hf": 0.08, "Hg": 0.47, "Yb": 0.06}, "threshold_shift_V": 1.433, "largest_force_left_eV_per_angstrom": 0.384, "dopants": {"Hg": {"effective_coordination_number": 2.8, "oxygen_bond_angstrom": 2.119, "share_of_its_oxygens_on_Si": 0.18, "share_of_its_oxygens_on_Hf": 0.73}, "Yb": {"effective_coordination_number": 4.98, "oxygen_bond_angstrom": 2.174, "share_of_its_oxygens_on_Si": 0.29, "share_of_its_oxygens_on_Hf": 0.65}}, "Si_O_Si_bridges": 42, "oxygens_on_one_Si": 11, "O_O_bonds": 0}, "structure_from_the_learned_potentials": {"cell_angstrom": [10.5, 10.5, 29.0], "elements": "O O O O Si O O Si O Si O Si O O O O O Si Si O O Si Si Si O Si O O O Si O O O Si Si O O O Si O Si O O Si O Si O O Si O O O O O Si O O O O O O Si O Si Si O O O Si O O Si O O Hf O O O O O Hf O Hf Hf O O O Hf Hf O Hf Hf O O Hf Hf O O O O O O O O O Hf O O Hf Hf O O O O O O O Hf O O O Hf Hf Hf O Hf Hf O O O Hf O O O Hf O O O Hf O Hf O Hf O O O Hg O Yb O Hg O Yb O O O Hg Yb O Yb Hg O", "tags": "111010101100111010101010011111110101000001110000000000011001110011110001112212122212112122222111111122121221212212112121112111222212211221112122111111111111111111", "positions_angstrom": [[0.356, 5.419, 7.401], [7.641, 8.031, 9.928], [10.06, 2.776, 12.086], [5.884, 2.443, 5.607], [2.953, 1.434, 11.62], [0.564, 1.267, 5.522], [6.657, 1.261, 12.668], [8.22, 1.629, 8.407], [9.048, 6.061, 9.352], [2.095, 5.372, 10.269], [4.979, 0.571, 7.372], [3.121, 4.092, 7.79], [4.223, 0.607, 12.142], [0.753, 9.312, 9.977], [0.518, 8.673, 12.572], [8.508, 2.124, 5.367], [9.674, 0.255, 11.436], [9.2, 8.319, 5.984], [1.669, 8.331, 9.101], [8.0, 7.351, 5.378], [5.689, 0.76, 10.056], [5.835, 0.018, 8.625], [6.506, 7.844, 11.097], [1.862, 1.843, 8.884], [3.276, 1.653, 5.738], [4.526, 7.9, 9.072], [8.497, 2.071, 9.932], [3.224, 4.913, 9.211], [1.383, 6.793, 9.694], [3.86, 1.651, 19.108], [0.671, 4.598, 10.08], [2.713, 5.367, 11.746], [7.012, 6.582, 7.655], [10.474, 5.502, 8.875], [3.934, 6.487, 6.277], [3.184, 8.662, 9.555], [9.583, 1.3, 7.604], [5.411, 6.386, 5.582], [4.66, 1.943, 6.557], [0.157, 7.94, 5.335], [6.974, 6.236, 6.054], [1.696, 0.462, 11.958], [3.038, 1.795, 10.025], [9.813, 1.798, 10.859], [1.915, 0.639, 7.793], [9.534, 1.0, 6.0], [1.792, 3.168, 7.922], [2.84, 7.321, 5.418], [8.152, 7.243, 8.615], [7.395, 0.229, 8.219], [2.162, 9.77, 5.532], [4.149, 7.168, 7.718], [7.429, 4.682, 5.736], [3.195, 5.057, 6.502], [1.643, 8.293, 5.915], [4.686, 4.856, 13.605], [2.574, 1.162, 18.278], [9.048, 9.944, 5.733], [7.467, 2.858, 7.649], [6.136, 9.309, 11.709], [6.998, 7.655, 15.952], [5.768, 0.393, 11.654], [4.41, 3.12, 7.646], [1.981, 0.748, 6.147], [3.253, 4.435, 12.998], [0.542, 1.776, 9.795], [5.616, 8.965, 8.624], [2.919, 2.848, 12.508], [7.337, 3.072, 6.041], [9.196, 7.953, 7.587], [1.437, 8.235, 7.512], [0.527, 9.874, 11.505], [6.756, 4.514, 15.443], [5.252, 1.134, 18.414], [2.128, 0.409, 23.237], [0.376, 6.808, 23.661], [0.582, 7.006, 16.185], [2.132, 9.656, 21.653], [3.81, 3.1, 19.873], [5.629, 9.663, 21.649], [9.128, 0.41, 23.235], [5.629, 7.136, 21.85], [9.118, 9.79, 19.597], [5.628, 0.413, 23.234], [0.203, 5.841, 19.499], [7.311, 1.152, 16.274], [5.628, 1.886, 21.844], [5.727, 4.767, 19.58], [7.38, 8.25, 22.133], [7.379, 4.367, 23.606], [5.628, 5.662, 23.238], [0.38, 2.995, 22.135], [3.88, 4.366, 23.61], [0.408, 3.375, 19.909], [8.822, 4.666, 15.954], [7.148, 2.118, 18.133], [7.518, 0.473, 19.266], [3.892, 8.496, 19.958], [2.118, 8.71, 18.01], [3.842, 0.468, 20.238], [0.379, 4.365, 23.606], [9.129, 7.131, 21.84], [0.386, 8.602, 19.998], [7.382, 6.81, 23.66], [7.314, 8.511, 19.964], [7.38, 3.0, 22.132], [2.129, 7.128, 21.847], [2.128, 4.58, 14.198], [3.878, 8.248, 22.137], [9.151, 4.538, 19.446], [7.379, 9.617, 23.608], [0.377, 9.615, 23.604], [7.361, 3.219, 19.99], [2.129, 1.878, 21.846], [8.879, 5.963, 17.641], [2.653, 4.003, 17.424], [3.877, 6.808, 23.665], [5.602, 9.867, 19.583], [9.13, 1.881, 21.846], [8.758, 3.33, 17.745], [5.551, 8.657, 18.008], [3.88, 7.242, 18.222], [3.878, 2.999, 22.135], [7.319, 7.279, 18.158], [0.256, 4.258, 15.896], [2.053, 9.962, 19.523], [2.128, 5.659, 23.239], [5.628, 4.414, 21.651], [3.878, 1.558, 23.661], [3.88, 9.617, 23.61], [2.061, 4.597, 19.379], [7.378, 1.56, 23.659], [9.126, 9.659, 21.65], [0.153, 0.488, 19.079], [1.865, 5.507, 16.1], [9.13, 4.408, 21.649], [0.379, 1.556, 23.664], [7.448, 5.825, 19.709], [0.333, 7.396, 18.122], [8.698, 6.004, 14.402], [9.128, 5.661, 23.232], [8.81, 3.029, 14.713], [0.38, 8.245, 22.132], [2.131, 4.407, 21.654], [5.761, 3.555, 17.984], [3.882, 5.71, 19.683], [7.103, 9.66, 15.998], [9.064, 8.582, 18.001], [6.492, 6.312, 14.223], [6.948, 6.951, 12.335], [0.362, 1.486, 17.243], [2.059, 6.249, 18.129], [4.787, 4.414, 16.314], [3.749, 6.362, 16.183], [5.199, 7.154, 10.343], [1.002, 1.432, 15.256], [3.007, 1.742, 15.398], [6.815, 2.336, 14.448], [5.642, 6.099, 17.936], [0.291, 3.044, 13.989], [9.811, 7.379, 13.457], [4.858, 2.439, 15.392]]}, "structure_after_r2SCAN": {"cell_angstrom": [10.5, 10.5, 29.0], "elements": "O O O O Si O O Si O Si O Si O O O O O Si Si O O Si Si Si O Si O O O Si O O O Si Si O O O Si O Si O O Si O Si O O Si O O O O O Si O O O O O O Si O Si Si O O O Si O O Si O O Hf O O O O O Hf O Hf Hf O O O Hf Hf O Hf Hf O O Hf Hf O O O O O O O O O Hf O O Hf Hf O O O O O O O Hf O O O Hf Hf Hf O Hf Hf O O O Hf O O O Hf O O O Hf O Hf O Hf O O O Hg O Yb O Hg O Yb O O O Hg Yb O Yb Hg O", "tags": "111010101100111010101010011111110101000001110000000000011001110011110001112212122212112122222111111122121221212212112121112111222212211221112122111111111111111111", "positions_angstrom": [[0.194, 5.331, 7.327], [7.628, 8.062, 9.9], [10.04, 2.781, 12.018], [5.884, 2.443, 5.607], [2.902, 1.306, 11.579], [0.564, 1.267, 5.522], [6.655, 1.148, 12.549], [8.22, 1.629, 8.407], [9.01, 6.053, 9.372], [1.998, 5.32, 10.213], [4.979, 0.571, 7.372], [3.121, 4.092, 7.79], [4.174, 0.496, 12.131], [0.666, 9.235, 9.968], [0.354, 8.593, 12.565], [8.508, 2.124, 5.367], [9.628, 0.242, 11.424], [9.2, 8.319, 5.984], [1.614, 8.277, 9.101], [8.0, 7.351, 5.378], [5.649, 0.758, 10.043], [5.835, 0.018, 8.625], [6.487, 7.801, 11.035], [1.862, 1.843, 8.884], [3.276, 1.653, 5.738], [4.484, 7.876, 9.085], [8.474, 2.075, 9.928], [3.196, 4.899, 9.217], [1.31, 6.731, 9.644], [3.438, 1.292, 18.793], [0.6, 4.517, 9.992], [2.554, 5.289, 11.719], [7.012, 6.582, 7.655], [10.375, 5.422, 8.811], [3.934, 6.487, 6.277], [3.123, 8.574, 9.61], [9.583, 1.3, 7.604], [5.411, 6.386, 5.582], [4.66, 1.943, 6.557], [0.157, 7.94, 5.335], [6.974, 6.236, 6.054], [1.647, 0.334, 11.941], [3.036, 1.703, 10.005], [9.794, 1.775, 10.822], [1.915, 0.639, 7.793], [9.534, 1.0, 6.0], [1.792, 3.168, 7.922], [2.84, 7.321, 5.418], [8.152, 7.243, 8.615], [7.395, 0.229, 8.219], [2.162, 9.77, 5.532], [4.149, 7.168, 7.718], [7.429, 4.682, 5.736], [3.195, 5.057, 6.502], [1.643, 8.293, 5.915], [4.444, 4.721, 13.579], [2.125, 0.846, 17.981], [9.048, 9.944, 5.733], [7.467, 2.858, 7.649], [6.052, 9.223, 11.68], [6.659, 7.285, 15.714], [5.705, 0.301, 11.598], [4.41, 3.12, 7.646], [1.981, 0.748, 6.147], [3.031, 4.281, 12.915], [0.543, 1.737, 9.792], [5.551, 8.979, 8.686], [2.831, 2.722, 12.419], [7.337, 3.072, 6.041], [9.196, 7.953, 7.587], [1.437, 8.235, 7.512], [0.434, 9.788, 11.491], [6.53, 4.266, 15.26], [4.842, 0.797, 18.109], [1.7, 0.013, 22.894], [-0.053, 6.411, 23.318], [0.152, 6.652, 15.924], [1.703, 9.259, 21.31], [3.41, 2.73, 19.579], [5.201, 9.267, 21.306], [8.699, 0.014, 22.892], [5.2, 6.74, 21.507], [8.718, 9.458, 19.269], [5.2, 0.016, 22.891], [-0.203, 5.458, 19.234], [7.014, 0.812, 16.057], [5.2, 1.49, 21.501], [5.301, 4.407, 19.263], [6.951, 7.853, 21.79], [6.951, 3.971, 23.263], [5.2, 5.266, 22.895], [-0.048, 2.599, 21.792], [3.451, 3.97, 23.267], [0.007, 2.985, 19.544], [8.566, 4.429, 15.705], [6.731, 1.774, 17.871], [7.091, 0.111, 18.969], [3.52, 8.118, 19.664], [1.712, 8.359, 17.727], [3.406, 0.083, 19.898], [-0.05, 3.969, 23.263], [8.701, 6.735, 21.497], [-0.057, 8.199, 19.681], [6.953, 6.413, 23.317], [6.879, 8.137, 19.647], [6.951, 2.603, 21.789], [1.7, 6.732, 21.504], [1.868, 4.33, 14.082], [3.449, 7.851, 21.794], [8.722, 4.213, 19.16], [6.95, 9.221, 23.265], [-0.051, 9.219, 23.261], [6.934, 2.845, 19.69], [1.7, 1.482, 21.502], [8.514, 5.643, 17.429], [2.375, 3.731, 17.196], [3.448, 6.412, 23.322], [5.18, 9.511, 19.26], [8.701, 1.485, 21.503], [8.373, 2.988, 17.5], [5.147, 8.322, 17.687], [3.462, 6.922, 17.953], [3.45, 2.602, 21.792], [6.897, 6.935, 17.894], [-0.005, 3.888, 15.871], [1.58, 9.628, 19.191], [1.7, 5.262, 22.896], [5.2, 4.018, 21.308], [3.449, 1.162, 23.318], [3.451, 9.22, 23.267], [1.68, 4.281, 19.093], [6.949, 1.164, 23.316], [8.698, 9.263, 21.307], [-0.247, 0.096, 18.83], [1.53, 5.244, 15.904], [8.701, 4.012, 21.306], [-0.05, 1.16, 23.321], [7.025, 5.45, 19.416], [-0.121, 7.032, 17.861], [8.512, 5.702, 14.16], [8.7, 5.265, 22.89], [8.602, 2.765, 14.57], [-0.049, 7.848, 21.789], [1.702, 4.011, 21.311], [5.391, 3.229, 17.668], [3.472, 5.353, 19.402], [6.802, 9.314, 15.733], [8.632, 8.239, 17.696], [6.313, 6.046, 13.974], [6.969, 6.885, 12.243], [0.02, 1.666, 17.17], [1.631, 5.943, 17.901], [4.468, 4.179, 15.996], [3.348, 6.123, 15.977], [5.19, 7.084, 10.309], [0.775, 1.021, 15.157], [2.778, 1.366, 15.226], [6.604, 2.104, 14.339], [5.229, 5.766, 17.676], [0.13, 2.673, 13.966], [9.618, 7.186, 13.288], [4.602, 2.196, 15.152]]}, "run_times": ["melt and quench of 2 cells with the learned potential PET-MAD, 64 runs (162 atoms): 2,066 to 5,110 s each on 4 vCPUs (AMD EPYC, Intel Xeon).", "r²SCAN relaxation in VASP, 114 runs (162 atoms): 1,235 to 19,064 s each on 16 vCPUs (AMD EPYC, Intel Xeon).", "HSE06 single point in VASP, 3 runs (162 atoms): 1,603 to 1,974 s each on 16 vCPUs (AMD EPYC)."]}